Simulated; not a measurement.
{"formula": "Ba2PrPaS6", "space_group": "P2_1/c", "property": "band gap", "method": {"name": "HSE06, without phonons or spin–orbit coupling, but for the values that name the coupling", "program": "our DFT code", "known_error": "In our three tests on gaps that end in an empty f level, HSE06 without spin–orbit coupling lay 0 to 1.1 eV above the measured optical gap."}, "notes": ["Real 4f levels can lie within the gap, and absorb light below it.", "Coordinates of k are in the reciprocal axes of the conventional cell.", "The remaining notes are on the crystal's structure and ground state.", "Few compounds of Pa have been made, so a missing competing phase is likelier than usual.", "Pr is calculated as trivalent, with its 4f electrons held in the core, so their moment and levels are left out. Its PAW file is pslibrary's, regenerated with an added f projector that was set by agreement with VASP.", "The ground state's values with spin–orbit coupling are our DFT code's without it, plus the changes that VASP finds in r²SCAN, since our DFT code can't add it with our PAW files that hold 4f electrons in the core."], "caution": "The crystal's structure or ground state is in some doubt; see the notes after the results.", "values": {"band_gap_eV": 3.16, "gap_type": "direct", "valence_top_at": "zone-boundary point k = (0.5, 0, 0)", "conduction_bottom_at": "zone-boundary point k = (0.5, 0, 0)", "least_direct_gap_eV": 3.16, "band_gap_with_spin_orbit_eV": 2.91, "least_direct_gap_with_spin_orbit_eV": 2.91}, "structure": {"cell": {"a": 7.237, "b": 7.604, "c": 12.705, "beta": 124.7}, "sites": [["Ba", "4e", 0.2699, 0.0686, 0.7498], ["Pr", "2a", 0, 0, 0], ["Pa", "2d", 0.5, 0, 0.5], ["S", "4e", 0.1601, 0.0282, 0.2592], ["S", "4e", 0.2549, 0.6897, 0.05], ["S", "4e", 0.3673, 0.2084, 0.0531]], "relaxed_in": "r²SCAN+rVV10", "starting_structure": "a calculated one from the Alexandria database"}, "ground_state": {"method": "r²SCAN+rVV10", "program": "our DFT code", "energy_above_hull_meV_per_atom": 0, "band_gap_eV": 2.3, "band_gap_with_spin_orbit_eV": 2.04, "magnetic_order_without_4f_moments": "none"}, "notes_on_the_results": {"notes": ["The gap with spin–orbit coupling is HSE06's, less the 0.25 eV that the coupling takes from the gap in VASP's r²SCAN on this structure. That is only an estimate, and may be too wide, since VASP's band edges weren't searched for. The least direct gap with it is estimated in the same way. The coupling can't be added in our DFT code, since our PAW files with 4f electrons in the core are only scalar-relativistic.", "The remaining notes are on the crystal's structure and ground state.", "The ground state's band edges weren't searched for again with spin–orbit coupling, so its gap with that may be too wide."]}, "run_times": {"this_property": ["Our DFT code, HSE06 single point with band energies (20 atoms, 24 k-points, bands at 6 k-points): 4.0 min on 32 vCPUs (Intel Xeon)."]}}